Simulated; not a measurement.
{"formula": "Mn5Si3O12", "space_group": "I4_1/acd", "property": "the elastic constants, and the bulk, shear and Young's moduli", "method": {"name": "small strains, starting from the crystal as relaxed in revPBE", "program": "our DFT code", "run_in": "revPBE", "as_run": ["Our DFT code strained the relaxed crystal, in revPBE."], "in_general": "The cell is strained slightly along each independent direction, its atoms are relaxed, and the elastic constants are read from the stresses, in the ground state's own method and magnetic order. The moduli are Hill's means for a dense polycrystal at 0 K. They say how a perfect crystal gives at first, and nothing of when it yields or breaks. Our DFT code, VASP or ABINIT gives the forces and stresses, and our own scripts fit the constants to them. Outside our DFT code they also relax the atoms, and they correct VASP's stress for its cutoff."}, "notes": ["Our DFT code strained the relaxed crystal, in revPBE."], "caution": "Some of these results are doubtful; see the notes after them.", "structure": {"origin_choice": 2, "cell": {"a": 11.732, "c": 12.679}, "sites": [["Mn", "8b", 0, 0.25, 0.125], ["Mn", "16c", 0, 0, 0], ["Mn", "16e", 0.1211, 0, 0.25], ["Si", "8a", 0, 0.25, 0.375], ["Si", "16e", 0.3763, 0, 0.25], ["O", "32g", 0.0342, 0.0578, 0.6643], ["O", "32g", 0.0489, 0.1523, 0.9587], ["O", "32g", 0.1554, 0.0316, 0.4538]], "relaxed_in": "revPBE", "starting_structure": "a measured one from the Crystallography Open Database"}, "values": {"bulk_modulus_in_GPa": null, "shear_modulus_in_GPa": null, "Young's_modulus_in_GPa": null}, "notes_on_the_results": {"notes": ["Stiffness: a strain of about 1% moves atoms by up to 0.15 Å, too far for the stresses to be taken as linear in it, so there are no reliable elastic constants. The crystal is very soft along that motion, or unstable. Atoms of the site Mn3 move furthest, one of them roughly along [101], under the strain ε₃ = +1%, ε₆ = +1.5% (x along a and y in the plane of a and b).", "A linear fit to the stresses all the same gives, in GPa, C₁₁ = 225, C₁₂ = 106, C₁₃ = 80.4, C₃₃ = 134, C₄₄ = 41.5, C₆₆ = 29.8 (atoms relaxed under strains of about 1%, x along a and y in the plane of a and b). Hill's mean of those gives a bulk modulus of 119 GPa and a shear modulus of 42.3 GPa. These numbers may be far off, and don't count as results."]}, "run_times": {"this_calculation": ["Our DFT code, revPBE relaxation in a fixed cell for the elastic constants, 5 runs (80 atoms, 4×4×4 k-mesh, spin-polarised): from 2.1 min (4 steps) to 20 min (9 steps) on 16 vCPUs, summing to 46 min."]}}